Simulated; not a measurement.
{"formula": "Mg4TeSe3", "space_group": "R3m", "property": "point defect", "of": {"defect": "Te vacancy"}, "method": {"name": "DD-RSH-CAM supercell at one k-point, with the atoms held where r²SCAN+rVV10 left them after a search in PBEsol, and corrected for its size", "program": "VASP 6.6.1, with our DFT code for the band gap and the permittivities, and pydefect 0.10.1 for the correction", "known_error": "Seven anion vacancies' levels were 0.2 eV from measured ones on average."}, "notes": ["Charges from +2 to −2 were calculated, in a supercell of 56 atoms whose images lie 11.3 Å apart. There, at one mean-value k-point, away from Γ, VASP relaxed 14 defect structures with PBEsol, and then, with r²SCAN+rVV10, the best at each charge that the defect held. A relaxation stops, often at its first step in the second functional, once it is predicted to gain under 4 meV more in the first or 8 meV in the second, and that gain is counted. One that runs out of steps may have up to 50 meV left. The size correction (after Kumagai and Oba) uses a static permittivity of 6.9.", "The remaining notes are on the crystal's structure and ground state.", "The gap in r²SCAN+rVV10 is typically 20 to 30% too narrow, by our tests.", "With spin–orbit coupling a gap in r²SCAN+rVV10 is usually too narrow, so it needn't be nearer the real one than the gap without."], "values": {"host_band_gap_eV": 3.23, "stable_charges": [2, 0, -1], "further_charges_may_be_stable": true, "transition_levels": [{"charges": "+2/0", "above_valence_band_eV": 1.44, "below_conduction_band_eV": 1.79}, {"charges": "0/-1", "above_valence_band_eV": 3.1, "below_conduction_band_eV": 0.13}]}, "structure": {"cell": {"a": 4.278, "c": 42.023}, "sites": [["Mg", "3a", 0, 0, 0], ["Mg", "3a", 0, 0, 0.2403], ["Mg", "3a", 0, 0, 0.4936], ["Mg", "3a", 0, 0, 0.7467], ["Te", "3a", 0, 0, 0.3065], ["Se", "3a", 0, 0, 0.0611], ["Se", "3a", 0, 0, 0.5547], ["Se", "3a", 0, 0, 0.8078]], "relaxed_in": "r²SCAN+rVV10", "starting_structure": "a calculated one, made by putting other elements into a structure from the Materials Project or the Crystallography Open Database and relaxing it with the learned potential PET-OMat"}, "ground_state": {"method": "r²SCAN+rVV10", "program": "our DFT code", "energy_above_hull_meV_per_atom": 37, "magnetic_order": "none"}, "notes_on_the_results": {"notes": ["VASP then ran DD-RSH-CAM on five of the defect's structures and on the perfect cell, with the atoms held. Those are the states that were stable in r²SCAN or might become so, and the hybrid hasn't tested any other charge. The valence-band top is the perfect cell's highest level, moved by r²SCAN's step from its k-point to the true top, and the gap of 3.2 eV is DD-RSH-CAM's by our DFT code. These values leave out spin–orbit coupling, which narrows the ground state's gap by 0.27 eV. DD-RSH-CAM's share of exact exchange falls from 100% at short range to 22% at long range, which is the inverse of the crystal's electronic permittivity, and is half way between at 0.4 Å.", "As the Fermi level rises through the gap, the defect's charge goes from +2 to 0, then −1. (+2/0) lies 1.44 eV above the valence-band top and 1.79 eV below the conduction-band bottom. It takes more than one electron at once, but there the charge +1 lies 0.06 eV higher, so near that a negative U isn't shown. (0/−1) lies 3.10 eV above the valence-band top and 0.13 eV below the conduction-band bottom.", "Counting from the valence-band top, the study from r²SCAN+rVV10's energies, in HSE06's gap of 2.5 eV, has (+2/+1) at 0.79 eV; (+1/0) at 0.86 eV. That puts (+2/+1) 1.66 eV and (+1/0) 1.59 eV below HSE06's conduction-band bottom.", "At a charge of +2, its 4 nearest Mg (at first 2.72 to 2.78 Å away) move about 0.55 Å outwards. At a charge of 0, its 4 nearest Mg (at first 2.72 to 2.78 Å away) move by up to 0.2 Å outwards and 0.5 Å inwards. At a charge of −1, with one unpaired electron and 40% of the atoms' spin on one Mg, its 4 nearest Mg (at first 2.72 to 2.78 Å away) move by 0.3 to 0.7 Å inwards."]}, "run_times": {"this_property": ["Our DFT code, r²SCAN DFPT permittivity and Born charges with their ground state (8 atoms, 100 k-points, further k-points of its own for the field's response): 15 s on 16 vCPUs (AMD EPYC).", "Our DFT code, RPA@r²SCAN dielectric matrix at one q-point with its ground state (8 atoms, 4 k-points, 926 empty bands, 150 eV screening cutoff): 12 s on 16 vCPUs (AMD EPYC).", "Our DFT code, DD-RSH-CAM single point (8 atoms, 49 k-points): 24 s on 16 vCPUs (Intel Xeon 6975P-C).", "Our DFT code, DD-RSH-CAM's screened stand-in single point with band energies (8 atoms, 49 k-points, bands at 1 k-point): 61 s on 16 vCPUs (Intel Xeon).", "Our DFT code, r²SCAN single point, 2 runs (8 atoms): 5 s (49 k-points) and 6 s (196 k-points) on 4 vCPUs (AMD EPYC 9R45).", "Our DFT code, r²SCAN single point with band energies, 3 runs (8 atoms): from 6 s (49 k-points, bands at 8 k-points) to 15 s (49 k-points, bands at 41 k-points) on 4 vCPUs, summing to 30 s.", "Our DFT code, HSE06 single point with band energies (8 atoms, 49 k-points, bands at 1 k-point): 48 s on 16 vCPUs (Intel Xeon).", "Our DFT code, r²SCAN DFPT Γ-point phonons, permittivity and Born charges with their ground state (8 atoms, 100 k-points, further k-points of its own for the field's response): 5 s on one H100 GPU.", "pydefect, finite-size charge corrections, 18 runs: 2 to 4 s each on 4 vCPUs, summing to 44 s.", "Its runs, timed or not, include those on the perfect crystal, and the semilocal search for the defect's structures."]}}